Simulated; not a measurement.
{"formula": "MgTi2Ni2", "space_group": "P4/mbm", "property": "relaxed structure and formation energy", "method": {"name": "r²SCAN", "program": "dft", "known_error": "On alloys and other crystals with few anions or none in our tests, it missed measured formation enthalpies by 0.05 eV per atom and volumes by 1.5% on average. Its competing phases and elements may have used any of our builds. Put on one zero, their energies agreed within 0.13 meV per atom in nine of ten, but about one magnetic run in fifty ended in another state."}, "notes": ["A learned potential took the relaxation's first steps, and DFT finished it. No distortion of lower symmetry was looked for, except any that an order of spins or orbitals brings, so the crystal may be unstable against one.", "The hull is built from a list of measured and predicted phases of these elements, in the same method. Most of those were relaxed by a learned potential and then loosely by DFT, which in a few left the potential's cell as it was.", "In our tests the cohesive energies of 22 transition metals missed by 0.4 eV per atom on average, and a compound carries its elements' errors in proportion.", "The states at the Fermi level are averaged over about 0.1 eV.", "The formation energy is relative to hcp Mg, ω-Ti (lower in r²SCAN than its usual form) and ferromagnetic fcc Ni.", "Our list of phases has no other structure of this formula, so none was compared."], "values": {"formation_energy_eV_per_atom": -0.299, "energy_above_hull_meV_per_atom": 21, "cohesive_energy_eV_per_atom": 4.38, "band_gap_eV": 0.0, "states_at_fermi_level_per_eV_per_atom": 0.59, "unenhanced_sommerfeld_coefficient_mJ_per_K2_per_mol_of_atoms": 1.4, "density_g_per_cm3": 5.41, "volume_Å3_per_atom": 14.58, "magnetic_order": "none", "dimensions_of_bonding": 3, "is_polar": false, "nearest_neighbours_Å": {"Ti–Ni": 2.53, "Mg–Ni": 2.77}, "neighbours": {"Mg": "4 Ni at 2.77 Å, 2 Mg at 2.94 Å and 8 Ti at 3.02 Å", "Ti": "6 Ni (4 at 2.53 and 2 at 2.55 Å), 2 Ti at 2.94 Å and 4 Mg at 3.02 Å", "Ni": "6 Ti (4 at 2.53 and 2 at 2.55 Å), 3 Ni (1 at 2.55 and 2 at 2.94 Å) and 2 Mg at 2.77 Å"}, "lowest_mixture_of_other_formulas": [{"formula": "TiNi", "space_group": "Cmcm", "share_of_atoms": 0.8, "formation_energy_eV_per_atom": -0.4, "structure_is_from": "the Materials Project"}, {"formula": "Mg", "share_of_atoms": 0.2}], "energy_above_that_mixture_meV_per_atom": 21}, "structure": {"cell": {"a": 7.042, "c": 2.94}, "sites": [["Mg", "2a", 0, 0, 0], ["Ti", "4h", 0.1625, 0.6625, 0.5], ["Ni", "4g", 0.3719, 0.8719, 0]], "relaxed_in": "r²SCAN", "before_relaxation": {"source": "a calculated one from the Alexandria database", "space_group": "P4/mbm", "cell": {"a": 7.085, "c": 2.964}, "sites": [["Mg", "2a", 0, 0, 0], ["Ti", "4h", 0.1629, 0.6629, 0.5], ["Ni", "4g", 0.3717, 0.8717, 0]]}}, "notes_on_the_results": {"notes": ["The relaxed crystal is itself among the listed phases, one from Alexandria.", "No lower state came from starting with parallel or opposed spins."]}, "run_times": {"relaxation_and_ground_state": ["The learned potential PET-OMat, first guess at the structure, which DFT may not use (10 atoms): 9 s on 4 vCPUs (AMD EPYC).", "r²SCAN single point, 10 runs: from 11 s (10 atoms, 72 k-points, spin-polarised) to 32 s (20 atoms, 108 k-points, spin-polarised, light settings) on 4 vCPUs (AMD EPYC), summing to 3.9 min.", "r²SCAN single point (20 atoms, 108 k-points, spin-polarised, light settings): 13 s on 16 vCPUs (AMD EPYC).", "r²SCAN relaxation (10 atoms, 252 k-points, 5 steps): 24 s on 4 vCPUs (AMD EPYC).", "r²SCAN relaxation (10 atoms, 600 k-points, 4 steps): 10 s on 16 vCPUs (AMD EPYC).", "r²SCAN single point with band energies (10 atoms, 288 k-points, bands at 168 k-points): 9 s on 16 vCPUs (AMD EPYC).", "Together these used 26 vCPU-minutes."]}}